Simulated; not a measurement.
{"formula": "Ca3GaN3", "space_group": "Cmcm", "property": "orbital make-up of the electronic states", "method": {"name": "r²SCAN, with Löwdin's projections of the states", "program": "our DFT code", "known_error": "In our tests on 61 crystals, our DFT code and VASP agreed within 0.05 eV on a centre and 1 point on a share nine times in ten, but another choice of orbitals often changes a share by 10 to 60% of itself, and typically moves a centre by 0.1 eV, or by 0.3 for an early metal's d and 0.7 for a metal's p."}, "notes": ["Our DFT code projects the states on free atoms' orbitals, made orthogonal by Löwdin's method, and our own script averages over energy, so counts and shares are approximate.", "A shell's centre is the mean energy of the middle 80% of its filled states, over all its element's atoms, and its marks are the means around their 10% and 90% points. Its count includes its share of the bonds, so a formally empty shell has one too.", "What a shell has below the lowest energy that is counted, as in the 2s bands of N, O and F, is left out, so its count can be short.", "Energies are from the valence-band top, and states are counted down to −12 eV, or −17 for Ga 4s. A shell may have gaps between its marks, so its centre is a mean and needn't be a level. Weight in a distant band can pull a mark far out, and the centre too.", "The shares of the highest filled and the lowest empty state are means over any states that are degenerate with them. Those within 0.3 eV can differ, since a flatter band nearby can outweigh that state.", "The empty d shell of Ca is projected on for the shares, and not for the counts.", "The d shell of Ca is wide enough to take in part of the neighbours' states, so its weight in the filled states can be too high."], "caution": "Some of these results are doubtful; see the notes after them.", "values": {"filled_shells": {"Ga 4s": {"electrons_per_atom": 0.9, "centre_eV": -7.55, "lower_mark_eV": -13.8, "upper_mark_eV": -4.8}, "Ga 4p": {"electrons_per_atom": 1.3, "centre_eV": -2.63, "lower_mark_eV": -3.3, "upper_mark_eV": -1.9}, "N 2p": {"electrons_per_atom": 4.6, "centre_eV": -1.6, "lower_mark_eV": -3.6, "upper_mark_eV": -0.6}}, "shares_within_0.3_eV_of_the_valence_band_top_percent": {"N 2p": 89, "Ca 3d": 6, "the rest": 4}, "shares_within_0.3_eV_of_the_conduction_band_bottom_percent": {"N 2p": 22, "Ca 3d": 16, "Ga 4s": 3, "Ga 4p": 2, "the rest": 58}, "shares_of_the_highest_filled_state_percent": {"N 2p": 93, "Ca 3d": 3, "the rest": 4}, "shares_of_the_lowest_empty_state_percent": {"Ca 3d": 14, "N 2p": 14, "Ga 4s": 3, "Ga 4p": 1, "the rest": 69}}, "structure": {"cell": {"a": 8.591, "b": 10.333, "c": 5}, "sites": [["Ca", "4c", 0, 0.1031, 0.25], ["Ca", "8g", 0.2305, 0.381, 0.25], ["Ga", "4c", 0, 0.6916, 0.25], ["N", "4c", 0, 0.8807, 0.25], ["N", "8g", 0.2047, 0.627, 0.25]], "relaxed_in": "r²SCAN", "starting_structure": "a calculated one from the Open Quantum Materials Database"}, "ground_state": {"method": "r²SCAN", "program": "our DFT code", "energy_above_hull_meV_per_atom": 41, "magnetic_order": "none"}, "notes_on_the_results": {"notes": ["The rest of the states lies in shells that aren't named, such as most elements' outer s, or in no orbital, as between the atoms. At the conduction-band bottom it is so large that the named shells are a poor description. Most metals' empty p shells aren't projected on, so their neighbours' counts and shares take in part of that weight.", "The remaining notes are on the crystal's structure and ground state.", "The crystal lies 41 meV per atom above another structure of this formula, one from the Materials Project in space group P6_3/m.", "At its size, the gap in r²SCAN is typically 20 to 40% too narrow, by our tests, and can be under half the real one."]}, "run_times": {"this_property": ["Our DFT code, r²SCAN single point with density of states, 2 runs (14 atoms, 150 k-points, 891-point k-mesh for the density of states): 18 to 24 s each on 16 vCPUs (AMD EPYC).", "Of these, the runs added for the analysis of the shells (methods run: r²SCAN) used 6.4 vCPU-minutes.", "Of these, the runs added for the analysis of the band edges (methods run: r²SCAN) used 4.8 vCPU-minutes.", "A calculation may also rest on runs that weren't added for it."]}}